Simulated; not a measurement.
{"formula": "Ra2HfSe2S2", "space_group": "I4/mmm", "property": "electric field gradients and quadrupole couplings", "method": {"name": "r²SCAN+rVV10", "program": "dft", "known_error": "In our tests on 74 crystals, 83 quadrupole couplings of various elements lay typically 10% from the measured ones, and within 25% four times in five, though small ones can be far off."}, "notes": ["The gradients are for atoms at rest. Vzz is the tensor's principal value of largest size. A coupling is the size of eQVzz/h, for the isotope's tabulated quadrupole moment Q (Stone, IAEA, INDC(NDS)-0833, 2021).", "Spin–orbit coupling is left out, which can move the gradients at and beside Hf. In our tests it moved some heavy elements' by next to nothing, and Bi's in Bi₂Se₃ by over half.", "We haven't compared a gradient at Ra with measurement, so the known error doesn't cover it.", "The remaining notes are on the crystal's structure and ground state.", "Nearly all the compounds of Ra from which the hull is built are copies of like elements' compounds, so a missing competing phase is likelier than usual.", "With spin–orbit coupling a gap in r²SCAN+rVV10 is usually too narrow, so it needn't be nearer the real one than the gap without."], "caution": "The crystal's structure or ground state is in some doubt; see the notes after the results.", "values": {"sites": {"Ra": {"Vzz_1e21_V_per_m2": -1.24, "asymmetry": 0.0}, "Hf": {"Vzz_1e21_V_per_m2": 2.92, "asymmetry": 0.0, "isotope": "177Hf", "quadrupole_coupling_size_MHz": 238, "highest_NQR_line_MHz": 50.9}, "Se": {"Vzz_1e21_V_per_m2": 2.59, "asymmetry": 0.0}, "S": {"Vzz_1e21_V_per_m2": 1.67, "asymmetry": 0.43, "Vzz_axis": "at right angles to c (towards a neighbouring Hf)", "isotope": "33S", "quadrupole_coupling_size_MHz": 2.81, "highest_NQR_line_MHz": 1.44}}}, "structure": {"cell": {"a": 4.986, "c": 16.723}, "sites": [["Ra", "4e", 0, 0, 0.3606], ["Hf", "2a", 0, 0, 0], ["Se", "4e", 0, 0, 0.1614], ["S", "4c", 0, 0.5, 0]], "relaxed_in": "r²SCAN+rVV10", "starting_structure": "a guess, made by putting other elements into another crystal's structure, with its cell estimated from like compounds, by learned potentials and a fit to DFT's volumes"}, "ground_state": {"method": "r²SCAN+rVV10", "program": "dft", "energy_above_hull_meV_per_atom": 0, "magnetic_order": "none"}, "notes_on_the_results": {"notes": ["By Löwdin's projections, S's p orbital along the axis of Vzz holds 1.54 electrons, and the two across it 1.60 each on average. These counts move charge from anions to cations, so they compare only between sites with like neighbours, and to about 0.03 electron. In our tests an imbalance of under 0.2 electron followed the gradient poorly.", "The remaining notes are on the crystal's structure and ground state.", "At its size, the gap in r²SCAN+rVV10 is typically 20 to 40% too narrow, by our tests, and can be under half the real one."]}, "run_times": {"this_property": ["r²SCAN+rVV10 single point with electric field gradients (7 atoms, 243 k-points): 19 s on 4 vCPUs (Intel Xeon).", "r²SCAN+rVV10 single point (7 atoms, 243 k-points): 40 s on 4 vCPUs (Intel Xeon).", "Together these used 3.9 vCPU-minutes."]}}